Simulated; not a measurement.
{"formula": "RbHg2F5", "space_group": "Cmcm", "property": "effective masses", "method": {"name": "r²SCAN without spin–orbit coupling or phonons, as the bare bands' conductivity masses, averaged over each edge's carriers at 300 K", "program": "The DFT code and BoltzTraP2 26.3.1", "known_error": "We have no test on bands as narrow as its holes', whose masses depend strongly on the functional, and whose real carriers often hop as small polarons, while in our tests the electrons' masses of 12 semiconductors were 8% off HSE06's."}, "notes": ["A carrier's mass is the harmonic mean over directions.", "The distance to the next band is the least at one k-point, among the states within 0.1 eV of the edge.", "Spin–orbit coupling on its heavy atoms can change the masses markedly.", "Coordinates of k are in the reciprocal axes of the conventional cell.", "The remaining notes are on the crystal's structure and ground state.", "The gap of a halide in r²SCAN is typically 25 to 35% too narrow, by our tests.", "With spin–orbit coupling a gap in r²SCAN is usually too narrow, so it needn't be nearer the real one than the gap without."], "structure": {"cell": {"a": 4.558, "b": 12.034, "c": 11.187}, "sites": [["Rb", "4c", 0, 0.0819, 0.25], ["Hg", "8f", 0, 0.3598, 0.055], ["F", "4c", 0, 0.3123, 0.25], ["F", "8f", 0, 0.1748, 0.5007], ["F", "8f", 0, 0.4599, 0.6164]], "relaxed_in": "r²SCAN", "starting_structure": "a calculated one from the Alexandria database"}, "values": {"electron_mass_mₑ": 0.53, "electron_masses_by_direction_mₑ": {"along c": 0.49, "along b": 0.52, "along a": 0.59}, "electron_density_of_states_mass_mₑ": 0.53, "effective_density_of_conduction_states_at_300_K_per_cm3": 9.7e+18, "conduction_bottom_at": "Γ", "distance_to_the_next_conduction_band_eV": 1.05, "hole_mass_mₑ": 3.0, "hole_masses_by_direction_mₑ": {"along c": 1.2, "along b": 13, "along a": 18}, "hole_density_of_states_mass_mₑ": 7.6, "effective_density_of_valence_states_at_300_K_per_cm3": 5.2e+20, "valence_top_at": "near k = (0.38, 1, 0)", "distance_to_the_next_valence_band_eV": 0.31}, "ground_state": {"method": "r²SCAN", "program": "dft", "energy_above_hull_meV_per_atom": 37, "magnetic_order": "none"}, "run_times": {"this_property": ["r²SCAN single point with band energies (16 atoms, 30 k-points, bands at 40 k-points): 27 s on 4 vCPUs (Intel Xeon).", "r²SCAN single point with band energies, 5 runs (16 atoms, 30 k-points): from 8 s (bands at 170 k-points) to 32 s (bands at 320 k-points) on 16 vCPUs, summing to 89 s.", "BoltzTraP2, band interpolation and Boltzmann transport (16 atoms, 3 bands, 656 irreducible k-points): 17 s on 4 vCPUs (AMD EPYC).", "Together these used 27 vCPU-minutes."]}}